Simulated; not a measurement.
{"formula": "LaYTe3", "space_group": "Cmcm", "property": "refractive index and optical absorption", "method": {"name": "r²SCAN+rVV10 by independent particles, moved to HSE06's gap, without excitons, local fields, phonons or spin–orbit coupling", "program": "dft", "known_error": "In our tests on 54 crystals with direct gaps over 1.2 eV, it missed the refractive index measured below the gap by 3% on average, while Abbe numbers were about a quarter too high, and absorption near the edge was often only half the measured."}, "notes": ["If p, d or f levels of Te form a band edge, spin–orbit coupling mixes them, which can brighten a weak or forbidden transition, though not one that parity forbids, and can shrink the spread between polarisations. r²SCAN+rVV10 misplaces the f levels of La, so the transitions from or to them are unreliable.", "Coordinates of k are in the reciprocal axes of the conventional cell.", "The remaining notes are on the crystal's structure and ground state.", "With spin–orbit coupling a gap in r²SCAN+rVV10 is usually too narrow, so it needn't be nearer the real one than the gap without."], "caution": "Some of these results are doubtful; see the notes after them.", "values": {"refractive_index_at_long_wavelengths": 3.02, "electronic_permittivity": 9.13, "refractive_index_at_589_nm": 3.45, "refractive_index_at_589_nm_by_polarisation": {"along a": 3.53, "along b": 3.4, "along c": 3.42}, "birefringence_at_long_wavelengths": 0.093, "birefringence_at_589_nm": 0.128, "abbe_number": null, "onset_of_direct_absorption_at_1_per_μm_eV": 1.53, "onset_above_band_gap_eV": 0.97, "onset_of_direct_absorption_at_10_per_μm_eV": 2.43, "direct_absorption_at_589_nm_per_μm": 6.2, "efficiency_of_an_ideal_solar_cell_0.5_μm_thick_by_direct_absorption_percent": 7.6}, "structure": {"cell": {"a": 4.362, "b": 14.216, "c": 10.85}, "sites": [["La", "4c", 0, 0.25, 0.25], ["Y", "4a", 0, 0, 0], ["Te", "4c", 0, 0.9134, 0.25], ["Te", "8f", 0, 0.3549, 0.562]], "relaxed_in": "r²SCAN+rVV10", "starting_structure": "a calculated one from the Alexandria database"}, "ground_state": {"method": "r²SCAN+rVV10", "program": "dft", "energy_above_hull_meV_per_atom": 5, "magnetic_order": "none"}, "notes_on_the_results": {"notes": ["Every transition is moved up by 0.29 eV, which makes the least direct gap 1.06 eV, as in HSE06. The band gap in HSE06 is 0.57 eV, and without phonons nothing is absorbed between the two.", "The transition across r²SCAN+rVV10's least direct gap, at a point near k = (0, 0.5, 0), is forbidden or nearly so: its Kane energy 2|p|²/m is under 0.01 eV. The first transition at that point whose mean Kane energy is 1 eV or more lies 1.43 eV higher.", "Direct absorption that is under 1 per μm, but can still matter in a thick piece, begins at the least direct gap of 1.06 eV.", "Some polarisation reaches 1 per μm at 1.52 eV, and at 1.62 eV all of them do, a spread of 0.10 eV. By axis, it is first reached at 1.52 eV along a, 1.55 eV along b and 1.62 eV along c.", "Up to 8 eV, the mean ε₂, smoothed, has a peak of 13 at 3.6 eV.", "Light of 589 nm lies above the direct gap, so the index there is the real part of a complex one, which we haven't tested and which can change fast with the wavelength. The mean index rises by 0.3521 from 656 to 486 nm, for an Abbe number of 7.0, which doesn't count, since the crystal absorbs at or near those wavelengths.", "Sunlight (AM1.5G) offers 63.9 mA/cm² above the band gap of 0.57 eV, of which a film 500 nm thick on a mirror, with no reflection at its front, absorbs 29.1 by direct transitions. With only the radiative loss of a perfect absorber with that gap, a film's efficiency would be 7.6%. With so indirect a gap a real film also absorbs with a phonon's help, as silicon does, and could be far more efficient.", "Spin–orbit coupling, which is left out, narrows the least direct gap by 0.13 eV, and may move the onsets by as much. A solar cell's efficiency could be far from this one.", "The onsets share the error of HSE06's gap. In our tests on 27 semiconductors to which it gave under 1 eV, HSE06 missed the measured gap by 0.2 eV on average.", "The remaining notes are on the crystal's structure and ground state.", "In r²SCAN+rVV10, a gap as narrow as this crystal's is often half the real one, or less."]}, "run_times": {"this_property": ["HSE06 single point with band energies (10 atoms, 48 k-points, bands at 1 k-point): 31 s on 16 vCPUs (AMD EPYC).", "r²SCAN+rVV10 single point with independent-particle optics, 2 runs (10 atoms, 120 k-points): 35 s (1 k-point for the optics, 51 empty bands) and 9.0 min (92 empty bands) on 4 vCPUs (AMD EPYC).", "Together these used 46 vCPU-minutes."]}}